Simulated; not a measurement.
{"material": "Al₀.₅₆₂₅Ga₀.₄₃₇₅N/AlN on GaN(0001)", "family": "junctions of wurtzite nitrides and oxides", "design": {"substrate": "GaN", "face": "0001", "first": "Al0.5625Ga0.4375N", "second": "AlN"}, "junction": "Al₀.₅₆₂₅Ga₀.₄₃₇₅N/AlN on GaN(0001)", "substrate": "GaN", "face": "0001", "method": "VASP. Each layer is strained to the substrate's lattice and relaxed in r²SCAN+rVV10. Its band edges are HSE06's, plus the shift that spin–orbit coupling gives the valence edge in r²SCAN. A superlattice of the two, relaxed in r²SCAN, lines them up. An alloy's conduction edge is the centre of its lowest unfolded valley.", "check_against_measurements": {"summary": "Against ten measured wurtzite junctions, all with GaN or ZnO as one side, changes in the barrier for holes were worse than predicting none. That comes from ScAlN on GaN, which missed a second-hand value (Jin et al., 2020, as quoted by Lonergan et al., 2026) by 0.79 eV. Our DFT code gives the same barrier within 0.01, and the cause is unchecked. Scandium was left out of these rules after that was seen. The other nine missed by 0.07 on average, where their measured barriers average only 0.11 and none is over 0.25, so they miss the bar too. Of four barriers for electrons, two came out at about half the measured value, and one at over twice it. Larger barriers are unchecked, and the gaps weren't scored.", "properties": {"barrier for electrons": {"bar": "missed, with only four measured junctions against the six needed, which were 0.18 eV off on barriers that average 0.33", "least_change_taken_as_resolved": "0.35 eV"}, "barrier for holes": {"bar": "missed, with an error in a change of 0.25 eV, or 0.09 without one junction with scandium, where predicting no change has 0.17 and the bar is half of that", "least_change_taken_as_resolved": "0.35 eV"}}, "failed": {"barrier for holes, counting one junction with scandium, which was then left out of the family": "an error in a change of 0.25 eV, against a bar of 0.09 and 0.17 for predicting no change"}}, "limits": "The atoms are at rest and the interfaces abrupt. Each layer is taken as coherent and uniform, whether or not it could be grown so. This method's gaps are mostly too small, by up to about 0.3 eV in cubic III–V compounds, 0.5 in cubic II–VI ones and 0.9 in ZnO, so it can close a narrow gap that is really open. On this polar face the layers' polarisation gives them fields. The barriers are the steps at the interfaces, without those. An alloy's small cell can split its top valence bands without any strain, which lifts its valence edge. The small cell also mixes the valleys, so the conduction edge can lie 0.3 eV above the cell's lowest level, and is then uncertain by about 0.1. The line-up is the mean over two cuts of the alloy's cell, of which the first is shown.", "definition": "A barrier is the step in energy that a carrier meets in passing from the first layer into the second, as the mean of the superlattice's two interfaces. For electrons it is the second layer's conduction edge less the first's, and for holes the first layer's valence edge less the second's.", "barriers_eV": {"HSE06": {"electrons": 0.722, "holes": 0.143}, "HSE06 with spin–orbit coupling": {"electrons": 0.722, "holes": 0.142}}, "alignment_as_calculated": "of type I, with both carriers in the first layer, though its smaller barrier is near enough to zero for the method's error to change the type", "fields_along_0001_in_the_superlattices_layers_MV_per_cm": [-3.5, 3.3], "first_layer": {"material": "Al0.5625Ga0.4375N", "cell": "one special quasirandom structure of 32 atoms", "unstrained_a_by_Vegards_law_A": 3.137, "mean_strain_in_plane_percent": 1.43, "strain_along_growth_axis_percent": -0.57, "mean_tensile_stress_in_plane_GPa": 6.7, "mean_bond_lengths_A": {"Al–N": 1.907, "Ga–N": 1.958}, "band_gap_eV": {"HSE06": 4.216, "HSE06 with spin–orbit coupling": 4.217}, "HSE06_valleys_above_conduction_edge_eV": {"Γ": [0.0], "U": [1.55, 1.55, 1.56], "K": [2.13], "M": [2.16, 2.17, 2.17]}, "r2SCAN_splitting_of_top_two_valence_bands_by_strain_and_the_cells_low_symmetry_eV": 0.149, "structure_before_relaxing": {"cell_A": [[6.364, 0.0, 0.0], [-3.182, 5.511, 0.0], [0.0, 0.0, 10.038]], "symbols": ["Al", "N", "Al", "N", "Ga", "N", "Al", "N", "Ga", "N", "Al", "N", "Al", "N", "Ga", "N", "Al", "N", "Ga", "N", "Al", "N", "Ga", "N", "Ga", "N", "Al", "N", "Al", "N", "Ga", "N"], "positions_A": [[0.0, 1.837, 1.255], [0.0, 1.837, 3.137], [1.591, 0.919, 3.764], [1.591, 0.919, 0.627], [0.0, 1.837, 6.274], [0.0, 1.837, 8.156], [1.591, 0.919, 8.783], [1.591, 0.919, 5.646], [-1.591, 4.593, 1.255], [-1.591, 4.593, 3.137], [0.0, 3.674, 3.764], [0.0, 3.674, 0.627], [-1.591, 4.593, 6.274], [-1.591, 4.593, 8.156], [0.0, 3.674, 8.783], [0.0, 3.674, 5.646], [3.182, 1.837, 1.255], [3.182, 1.837, 3.137], [4.773, 0.919, 3.764], [4.773, 0.919, 0.627], [3.182, 1.837, 6.274], [3.182, 1.837, 8.156], [4.773, 0.919, 8.783], [4.773, 0.919, 5.646], [1.591, 4.593, 1.255], [1.591, 4.593, 3.137], [3.182, 3.674, 3.764], [3.182, 3.674, 0.627], [1.591, 4.593, 6.274], [1.591, 4.593, 8.156], [3.182, 3.674, 8.783], [3.182, 3.674, 5.646]]}, "structure_after_relaxing": {"cell_A": [[6.364, 0.0, 0.0], [-3.182, 5.511, 0.0], [0.0, 0.0, 10.066]], "symbols": ["Al", "N", "Al", "N", "Ga", "N", "Al", "N", "Ga", "N", "Al", "N", "Al", "N", "Ga", "N", "Al", "N", "Ga", "N", "Al", "N", "Ga", "N", "Ga", "N", "Al", "N", "Al", "N", "Ga", "N"], "positions_A": [[0.008, 1.834, 1.248], [0.039, 1.856, 3.154], [1.594, 0.922, 3.758], [1.594, 0.955, 0.634], [0.009, 1.836, 6.264], [0.036, 1.815, 8.214], [1.596, 0.917, 8.791], [1.628, 0.901, 5.65], [-1.592, 4.598, 1.264], [-1.593, 4.593, 3.229], [-0.002, 3.669, 3.766], [-0.003, 3.639, 0.668], [-1.591, 4.597, 6.245], [-1.592, 4.638, 8.152], [-0.004, 3.68, 8.779], [-0.002, 3.709, 5.663], [3.175, 1.836, 1.251], [3.143, 1.86, 3.15], [4.77, 0.926, 3.756], [4.771, 0.957, 0.694], [3.175, 1.838, 6.261], [3.143, 1.815, 8.158], [4.765, 0.919, 8.789], [4.739, 0.904, 5.709], [1.593, 4.589, 1.264], [1.594, 4.55, 3.217], [3.184, 3.667, 3.775], [3.185, 3.636, 0.659], [1.592, 4.587, 6.244], [1.59, 4.594, 8.14], [3.184, 3.674, 8.77], [3.185, 3.669, 5.682]]}}, "second_layer": {"material": "AlN", "cell": "four atoms", "unstrained_a_by_Vegards_law_A": 3.102, "mean_strain_in_plane_percent": 2.58, "strain_along_growth_axis_percent": -1.56, "mean_tensile_stress_in_plane_GPa": 11.5, "mean_bond_lengths_A": {"Al–N": 1.913}, "band_gap_eV": {"HSE06": 5.08, "HSE06 with spin–orbit coupling": 5.08}, "HSE06_valleys_above_conduction_edge_eV": {"Γ": [0.0], "U": [1.04, 1.04, 1.04], "K": [1.26], "M": [1.55, 1.55, 1.55]}, "r2SCAN_splitting_of_top_two_valence_bands_eV": 0.531, "structure_before_relaxing": {"cell_A": [[3.182, 0.0, 0.0], [-1.591, 2.756, 0.0], [0.0, 0.0, 4.895]], "symbols": ["Al", "N", "Al", "N"], "positions_A": [[0.0, 1.837, 1.224], [0.0, 1.837, 3.059], [1.591, 0.919, 3.671], [1.591, 0.919, 0.612]]}, "structure_after_relaxing": {"cell_A": [[3.182, 0.0, 0.0], [-1.591, 2.756, 0.0], [0.0, 0.0, 4.892]], "symbols": ["Al", "N", "Al", "N"], "positions_A": [[0.0, 1.837, 1.189], [-0.0, 1.837, 3.092], [1.591, 0.919, 3.635], [1.591, 0.919, 0.646]]}}, "superlattice_before_relaxing": {"cell_A": [[6.364, 0.0, 0.0], [-3.182, 5.511, 0.0], [0.0, 0.0, 29.777]], "symbols": ["Al", "N", "Al", "N", "Ga", "N", "Al", "N", "Ga", "N", "Al", "N", "Al", "N", "Ga", "N", "Al", "N", "Ga", "N", "Al", "N", "Ga", "N", "Ga", "N", "Al", "N", "Al", "N", "Ga", "N", "Al", "N", "Al", "N", "Ga", "N", "Al", "N", "Al", "N", "Ga", "N", "Ga", "N", "Al", "N", "Al", "N", "Al", "N", "Al", "N", "Al", "N", "Al", "N", "Al", "N", "Al", "N", "Al", "N", "Al", "N", "Al", "N", "Al", "N", "Al", "N", "Al", "N", "Al", "N", "Al", "N", "Al", "N", "Al", "N", "Al", "N", "Al", "N", "Al", "N", "Al", "N", "Al", "N", "Al", "N", "Al", "N"], "positions_A": [[0.008, 1.834, 1.248], [0.039, 1.856, 3.154], [1.594, 0.922, 3.758], [1.594, 0.955, 0.634], [0.009, 1.836, 6.264], [0.036, 1.815, 8.214], [1.596, 0.917, 8.791], [1.628, 0.901, 5.65], [-1.592, 4.598, 1.264], [-1.593, 4.593, 3.229], [-0.002, 3.669, 3.766], [-0.003, 3.639, 0.668], [-1.591, 4.597, 6.245], [-1.592, 4.638, 8.152], [-0.004, 3.68, 8.779], [-0.002, 3.709, 5.663], [3.175, 1.836, 1.251], [3.143, 1.86, 3.15], [4.77, 0.926, 3.756], [4.771, 0.957, 0.694], [3.175, 1.838, 6.261], [3.143, 1.815, 8.158], [4.765, 0.919, 8.789], [4.739, 0.904, 5.709], [1.593, 4.589, 1.264], [1.594, 4.55, 3.217], [3.184, 3.667, 3.775], [3.185, 3.636, 0.659], [1.592, 4.587, 6.244], [1.59, 4.594, 8.14], [3.184, 3.674, 8.77], [3.185, 3.669, 5.682], [0.008, 1.834, 11.314], [0.039, 1.856, 13.221], [1.594, 0.922, 13.824], [1.594, 0.955, 10.701], [-1.592, 4.598, 11.33], [-1.593, 4.593, 13.295], [-0.002, 3.669, 13.832], [-0.003, 3.639, 10.734], [3.175, 1.836, 11.317], [3.143, 1.86, 13.217], [4.77, 0.926, 13.823], [4.771, 0.957, 10.761], [1.593, 4.589, 11.33], [1.594, 4.55, 13.284], [3.184, 3.667, 13.842], [3.185, 3.636, 10.725], [0.0, 1.837, 16.289], [0.0, 1.837, 18.192], [1.591, 0.919, 18.735], [1.591, 0.919, 15.745], [0.0, 1.837, 21.181], [0.0, 1.837, 23.084], [1.591, 0.919, 23.627], [1.591, 0.919, 20.638], [0.0, 1.837, 26.073], [0.0, 1.837, 27.976], [1.591, 0.919, 28.52], [1.591, 0.919, 25.53], [-1.591, 4.593, 16.289], [-1.591, 4.593, 18.192], [0.0, 3.674, 18.735], [0.0, 3.674, 15.745], [-1.591, 4.593, 21.181], [-1.591, 4.593, 23.084], [0.0, 3.674, 23.627], [0.0, 3.674, 20.638], [-1.591, 4.593, 26.073], [-1.591, 4.593, 27.976], [0.0, 3.674, 28.52], [0.0, 3.674, 25.53], [3.182, 1.837, 16.289], [3.182, 1.837, 18.192], [4.773, 0.919, 18.735], [4.773, 0.919, 15.745], [3.182, 1.837, 21.181], [3.182, 1.837, 23.084], [4.773, 0.919, 23.627], [4.773, 0.919, 20.638], [3.182, 1.837, 26.073], [3.182, 1.837, 27.976], [4.773, 0.919, 28.52], [4.773, 0.919, 25.53], [1.591, 4.593, 16.289], [1.591, 4.593, 18.192], [3.182, 3.674, 18.735], [3.182, 3.674, 15.745], [1.591, 4.593, 21.181], [1.591, 4.593, 23.084], [3.182, 3.674, 23.627], [3.182, 3.674, 20.638], [1.591, 4.593, 26.073], [1.591, 4.593, 27.976], [3.182, 3.674, 28.52], [3.182, 3.674, 25.53]]}, "superlattice_after_relaxing": {"cell_A": [[6.364, 0.0, 0.0], [-3.182, 5.511, 0.0], [0.0, 0.0, 29.777]], "symbols": ["Al", "N", "Al", "N", "Ga", "N", "Al", "N", "Ga", "N", "Al", "N", "Al", "N", "Ga", "N", "Al", "N", "Ga", "N", "Al", "N", "Ga", "N", "Ga", "N", "Al", "N", "Al", "N", "Ga", "N", "Al", "N", "Al", "N", "Ga", "N", "Al", "N", "Al", "N", "Ga", "N", "Ga", "N", "Al", "N", "Al", "N", "Al", "N", "Al", "N", "Al", "N", "Al", "N", "Al", "N", "Al", "N", "Al", "N", "Al", "N", "Al", "N", "Al", "N", "Al", "N", "Al", "N", "Al", "N", "Al", "N", "Al", "N", "Al", "N", "Al", "N", "Al", "N", "Al", "N", "Al", "N", "Al", "N", "Al", "N", "Al", "N"], "positions_A": [[0.003, 1.838, 1.254], [0.036, 1.859, 3.162], [1.594, 0.923, 3.747], [1.591, 0.957, 0.671], [0.009, 1.836, 6.255], [0.036, 1.816, 8.213], [1.596, 0.918, 8.779], [1.628, 0.902, 5.647], [-1.592, 4.592, 1.26], [-1.593, 4.591, 3.232], [-0.002, 3.671, 3.763], [-0.002, 3.634, 0.652], [-1.591, 4.598, 6.236], [-1.593, 4.639, 8.149], [-0.005, 3.681, 8.767], [-0.002, 3.711, 5.665], [3.179, 1.839, 1.249], [3.146, 1.862, 3.154], [4.77, 0.926, 3.752], [4.774, 0.959, 0.68], [3.174, 1.838, 6.25], [3.142, 1.816, 8.154], [4.764, 0.92, 8.777], [4.738, 0.904, 5.712], [1.592, 4.589, 1.254], [1.593, 4.551, 3.217], [3.184, 3.668, 3.77], [3.184, 3.635, 0.648], [1.592, 4.588, 6.238], [1.59, 4.594, 8.139], [3.184, 3.673, 8.759], [3.184, 3.67, 5.682], [0.008, 1.834, 11.301], [0.04, 1.856, 13.211], [1.591, 0.924, 13.815], [1.594, 0.956, 10.695], [-1.592, 4.6, 11.318], [-1.591, 4.595, 13.293], [-0.001, 3.667, 13.819], [-0.003, 3.639, 10.729], [3.174, 1.835, 11.308], [3.143, 1.857, 13.215], [4.774, 0.926, 13.813], [4.77, 0.959, 10.757], [1.592, 4.591, 11.315], [1.592, 4.552, 13.277], [3.183, 3.668, 13.822], [3.185, 3.635, 10.724], [0.006, 1.839, 16.293], [0.003, 1.837, 18.188], [1.591, 0.916, 18.741], [1.591, 0.922, 15.72], [-0.0, 1.837, 21.188], [-0.0, 1.837, 23.086], [1.591, 0.918, 23.639], [1.591, 0.917, 20.638], [-0.0, 1.835, 26.09], [-0.001, 1.834, 27.986], [1.591, 0.921, 28.545], [1.591, 0.919, 25.536], [-1.591, 4.592, 16.275], [-1.591, 4.593, 18.178], [-0.0, 3.675, 18.738], [-0.0, 3.668, 15.723], [-1.591, 4.592, 21.191], [-1.591, 4.592, 23.088], [0.0, 3.674, 23.641], [-0.001, 3.675, 20.636], [-1.591, 4.595, 26.091], [-1.59, 4.596, 27.989], [-0.001, 3.672, 28.535], [0.001, 3.674, 25.539], [3.177, 1.839, 16.293], [3.179, 1.837, 18.188], [4.773, 0.917, 18.735], [4.773, 0.921, 15.774], [3.183, 1.837, 21.188], [3.182, 1.837, 23.086], [4.773, 0.918, 23.639], [4.773, 0.918, 20.634], [3.182, 1.835, 26.09], [3.183, 1.834, 27.986], [4.773, 0.922, 28.549], [4.773, 0.918, 25.536], [1.591, 4.585, 16.284], [1.591, 4.589, 18.183], [3.183, 3.675, 18.738], [3.182, 3.669, 15.724], [1.591, 4.592, 21.188], [1.591, 4.592, 23.086], [3.182, 3.674, 23.642], [3.183, 3.674, 20.635], [1.591, 4.595, 26.093], [1.591, 4.597, 27.992], [3.183, 3.672, 28.533], [3.182, 3.674, 25.54]]}, "run_times": ["r²SCAN+rVV10 relaxation of a strained layer in VASP, 2 runs (4 to 32 atoms): 103 to 1,131 s each on 16 vCPUs (AMD EPYC).", "r²SCAN and HSE06 levels of a strained layer in VASP, 2 runs (4 to 32 atoms): 64 to 1,163 s each on 16 vCPUs (Intel Xeon).", "r²SCAN levels of a strained layer, without and with spin–orbit coupling, in VASP, 2 runs (4 to 32 atoms): 24 to 733 s each on 16 vCPUs (AMD EPYC, Intel Xeon).", "r²SCAN relaxation of the superlattice in VASP, 2 runs (96 atoms): 1,012 to 4,293 s each on 60 vCPUs (AMD EPYC, Intel Xeon)."]}